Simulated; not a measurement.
{"formula": "MnWO4", "space_group": "P2/c", "property": "the electronic and static permittivities, Born charges and optical vibrations at Γ", "method": {"name": "the dielectric response, starting from the crystal as relaxed in PBE", "program": "our DFT code", "run_in": "PBE", "as_run": ["Our DFT code calculated the response to a field and the vibrations at Γ by perturbation theory in PBE, for the relaxed crystal, in its magnetic order."], "by_quantity": ["birefringence: PBE, of the electrons alone, at long wavelengths; in size", "refractive index: PBE, of the electrons alone, at long wavelengths"], "in_general": "Perturbation theory gives the electronic permittivity and, except in most magnets, the Born charges. Where it can't take the ground state's functional, another stands in. Harmonic vibrations give the ions' part. Against measurements, r²SCAN's electronic permittivity was typically 5% off (HSE06's 2%), at worst 31% high or 66% low, and the top frequency 3%. Across 120 crystals, r²SCAN's static permittivity was typically 4% off below 20, and 21% above. Our DFT code gives the electrons' response and force constants. A repeat uses VASP. Our own scripts take slopes where runs give only forces or Berry phases, impose symmetry and sum rules, find the modes, and apply Gonze and Lee's formulas.", "caveats": ["In our tests r²SCAN's ε∞ was 7% above measurement in GaAs, but 29% in Cu₂O, whose band edge has d states."]}, "notes": ["Our DFT code calculated the response to a field and the vibrations at Γ by perturbation theory in PBE, for the relaxed crystal, in its magnetic order."], "caution": "Some of these results are doubtful; see the notes after them.", "values": {"electronic_permittivity": 7.66, "static_permittivity": 20.6, "refractive_index": 2.768, "birefringence": 0.362, "lowest_optical_vibration_at_Γ_in_cm⁻¹": 83, "highest_vibration_at_Γ_without_the_longitudinal_shift_in_cm⁻¹": 789, "highest_vibration_at_Γ_with_the_longitudinal_shift_in_cm⁻¹": 795}, "structure": {"cell": {"a": 4.793, "b": 5.814, "c": 5.015, "beta": 91.09}, "sites": [["Mn", "2e", 0, 0.1771, 0.25], ["W", "2f", 0.5, 0.6773, 0.25], ["O", "4g", 0.2444, 0.1285, 0.6014], ["O", "4g", 0.2867, 0.3933, 0.0616]], "relaxed_in": "PBE", "starting_structure": "a measured one from the Crystallography Open Database"}, "notes_on_the_results": {"notes": ["Electronic permittivity ε∞, with the ions held: 6.65 along b, and from 7.68 to 8.65 in the plane of a and c, with a mean of 7.66. Well below the gap and above the vibrations, the mean gives a refractive index of 2.768, and the birefringence is 0.362. In PBE, whose gaps are usually too narrow, the least direct gap is only 1.43 eV, so the index and the figures that follow from it may be too large. In our tests r²SCAN's ε∞ was 7% above measurement in GaAs, but 29% in Cu₂O, whose band edge has d states.", "Born charges in e, as means over directions: Mn +2.82 (principal values +2.58, +2.64 and +3.24), W +6.44 (principal values +5.67, +5.88 and +7.76), O1 −2.14 (principal values −4.05, −1.44 and −0.94), O2 −2.49 (principal values −4.02, −2.47 and −0.97).", "Static permittivity, with the ions free and the cell held: 16.8 along b, and from 20.5 to 24.7 in the plane of a and c, with a mean of 20.6. Of the 13.0 that the ions add to the mean, 2.92 comes from the vibration at 254 cm⁻¹ (kinetic energy 80% O and 17% Mn), 1.75 from that at 239 cm⁻¹ (84% O and 13% W) and 1.56 from that at 180 cm⁻¹ (75% Mn, 13% O and 12% W). The lowest vibration that adds 0.1 or more is at 152 cm⁻¹ (46% Mn and 44% O), and adds 1.01. The polar vibrations' mean frequency, weighted by what each adds and taken over inverse squares, is 230 cm⁻¹.", "Optical vibrations at Γ, without the longitudinal shift, run from 83 to 789 cm⁻¹, and number 33. The lowest one's kinetic energy is 81% W and 11% Mn, and the highest one's 96% O. With the field that a long polar wave brings, the highest frequency in any direction is 795 cm⁻¹."], "on_the_method": {"caveats": ["In PBE, whose gaps are usually too narrow, the least direct gap is only 1.43 eV, so the index and the figures that follow from it may be too large."]}}, "run_times": {"this_calculation": ["Our DFT code, PBE DFPT Γ-point phonons, permittivity and Born charges with their ground state (48 atoms, 45 k-points, 96-point k-mesh for the field's response in a reduced basis, spin-polarised): 2.9 h on 32 vCPUs (Intel Xeon)."]}}